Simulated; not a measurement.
{"formula": "BaYCuTe2Se", "space_group": "Cmcm", "property": "dielectric response", "method": {"name": "r²SCAN perturbation theory for the field, and r²SCAN+rVV10 finite displacements for the vibrations, at 0 K", "program": "dft", "known_error": "In our tests against measurements, in r²SCAN, electronic permittivities over 5, in transition metals' compounds, were typically 16% too high (12 crystals), and static ones under 20 in those compounds were 13% off (10, mostly measured at room temperature)."}, "notes": ["In our tests on crystals that have gaps under 1.5 eV and no Pb or Bi, the electronic permittivity was up to 40% off.", "Our six compounds of Cu had electronic permittivities 15 to 38% too high.", "The indices and the reflectance, at normal incidence, hold well below the gap and above the vibrations, and the polarisability is by Clausius and Mossotti's relation. A single permittivity is a mean over directions, and the single index and the reflectance follow from the mean electronic permittivity. The principal indices are listed lowest first, and the birefringence is their spread.", "Tensors have x along a and y in the plane of a and b, and a Born tensor is that of the atom at its site's listed position, with a row for each direction of the field.", "The listed frequencies are harmonic, at Γ and transverse, with each degenerate set given once. Stability away from Γ wasn't calculated.", "The values leave out spin–orbit coupling.", "The remaining notes are on the crystal's structure and ground state.", "r²SCAN+rVV10 puts Cu's and Ag's filled d levels too high, so such a compound's gap is typically 0.6 to 1.1 eV too narrow, and can close.", "With spin–orbit coupling a gap in r²SCAN+rVV10 is usually too narrow, so it needn't be nearer the real one than the gap without."], "caution": "Some of these results are doubtful; see the notes after them.", "values": {"static_permittivity": 14.5, "electronic_permittivity": 7.89, "ionic_permittivity": 6.62, "refractive_index": 2.81, "principal_refractive_indices": [2.733, 2.831, 2.864], "birefringence": 0.131, "reflectance_below_the_gap": 0.226, "electronic_polarisability_Å3_per_formula_unit": 28.6, "static_permittivity_tensor": [[14.9, 0, 0], [0, 13.4, 0], [0, 0, 15.2]], "electronic_permittivity_tensor": [[8.2, 0, 0], [0, 7.47, 0], [0, 0, 8.01]], "born_charges_e": [{"site": "Ba", "mean": 2.92, "tensor": [[2.45, 0, 0], [0, 3.56, 0], [0, 0, 2.75]]}, {"site": "Y", "mean": 3.77, "tensor": [[4.4, 0, 0], [0, 2.53, 0.45], [0, 0.33, 4.39]]}, {"site": "Cu", "mean": 0.57, "tensor": [[0.72, 0, 0], [0, 0.48, 0], [0, 0, 0.5]]}, {"site": "Te", "mean": -2.37, "tensor": [[-2.68, 0, 0], [0, -2.28, 0.25], [0, 0.4, -2.13]]}, {"site": "Se", "mean": -2.53, "tensor": [[-2.21, 0, 0], [0, -2.0, 0], [0, 0, -3.37]]}], "infrared_active_frequencies_cm-1": [56, 56, 75, 82, 84, 94, 94, 128, 134, 139, 140, 142, 174, 179, 180, 182], "permittivity_that_each_adds": [0.0, 0.02, 0.12, 0.35, 0.15, 0.79, 1.01, 0.11, 0.31, 0.62, 0.09, 1.77, 0.16, 0.01, 0.7, 0.41], "other_optical_frequencies_cm-1": [51, 53, 65, 69, 71, 79, 82, 100, 107, 118, 126, 136, 136, 146, 150, 150, 179], "highest_polar_longitudinal_frequency_cm-1": 214}, "structure": {"cell": {"a": 4.327, "b": 14.663, "c": 10.849}, "sites": [["Ba", "4c", 0, 0.2693, 0.25], ["Y", "4a", 0, 0, 0], ["Cu", "4c", 0, 0.5293, 0.25], ["Te", "8f", 0, 0.3595, 0.5609], ["Se", "4c", 0, 0.9383, 0.25]], "relaxed_in": "r²SCAN+rVV10", "starting_structure": "a calculated one from the Open Quantum Materials Database"}, "ground_state": {"method": "r²SCAN+rVV10", "program": "dft", "energy_above_hull_meV_per_atom": 0, "magnetic_order": "none"}, "notes_on_the_results": {"notes": ["The least direct gap is only 1.26 eV in r²SCAN+rVV10, whose gaps are usually too narrow, so the electronic permittivity and the figures that grow with it may be too large. In our tests r²SCAN's ε∞ was 7% above measurement in GaAs, but 29% in Cu₂O, whose band edge has d states.", "Of the 6.62 that the ions add to the mean permittivity, 1.77 comes from the vibration at 142 cm⁻¹ (kinetic energy 42% Se and 36% Y), 1.01 from that at 94 cm⁻¹ (57% Ba and 34% Te) and 0.79 from that at 94 cm⁻¹ (54% Ba, 23% Te and 14% Cu). The lowest vibration that adds 0.1 or more is at 75 cm⁻¹ (40% Y, 24% Te, 16% Se and 12% Cu), and adds 0.12. The polar vibrations' mean frequency, weighted by what each adds and taken over inverse squares, is 117 cm⁻¹.", "The lowest optical vibration's kinetic energy is 57% Cu, 20% Ba and 20% Se, and the highest one's 72% Y and 21% Te.", "The structure's symmetry forbids piezoelectricity."]}, "run_times": {"this_property": ["r²SCAN+rVV10 finite-difference Γ-point phonons with their ground state (12 atoms, 80 k-points): 83 s on 16 vCPUs (AMD EPYC).", "r²SCAN DFPT permittivity and Born charges with their ground state (12 atoms, 80 k-points, 240-point k-mesh for the density and further k-points of its own for the field's response): 2.0 min on 16 vCPUs (AMD EPYC).", "Together these used 54 vCPU-minutes."]}}